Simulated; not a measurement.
{"formula": "TeS2O8", "space_group": "C2/m", "property": "band gap under pressure", "method": {"name": "r²SCAN+rVV10, from cells of slightly less and more volume with the shape and atoms relaxed, at 0 K", "program": "dft", "known_error": "In our tests of r²SCAN on nine mostly stiff crystals without moments, the gap's dE/d ln V was on average 1.0 eV from the measured one and its dE/dP 7 meV per GPa, though a soft crystal's error per GPa can be many times that."}, "notes": ["Its molecules, chains or layers are only weakly bound to one another, so the modulus, and any slope per GPa, is rough.", "The slopes leave out spin–orbit coupling, which can change them.", "The remaining notes are on the crystal's structure and ground state.", "The gap in r²SCAN+rVV10 is typically 20 to 30% too narrow, by our tests."], "caution": "Some of these results are doubtful; see the notes after them.", "values": {"gap_slope_with_pressure_meV_per_GPa": -56.9, "gap_slope_with_log_volume_eV": 0.95, "least_direct_gap_slope_with_log_volume_eV": 0.2, "hydrostatic_bulk_modulus_GPa": 16.8}, "structure": {"cell": {"a": 9.919, "b": 6.118, "c": 4.952, "beta": 103.39}, "sites": [["Te", "2a", 0, 0, 0], ["S", "4i", 0.2023, 0, 0.6743], ["O", "4i", 0.1683, 0, 0.3615], ["O", "4i", 0.349, 0, 0.7748], ["O", "8j", 0.1292, 0.1923, 0.7712]], "relaxed_in": "r²SCAN+rVV10", "starting_structure": "a calculated one from the Alexandria database"}, "ground_state": {"method": "r²SCAN+rVV10", "program": "dft", "energy_above_hull_meV_per_atom": 100, "band_gap_eV": 2.25, "band_gap_with_spin_orbit_eV": 2.19, "magnetic_order": "none"}, "notes_on_the_results": {"notes": ["With 2% less and more volume (steps of 0.02 in ln V), and the shape and atoms relaxed, the pressure changes by +0.36 and −0.31 GPa, which is a bulk modulus of 16.8 GPa. Each 1% of volume changes a by 0.33%, b by 0.74% and c by −0.12%, and the angles too.", "The r²SCAN+rVV10 gap changes by −17 meV when squeezed and by +21 meV when stretched, so dE/d ln V is 0.95 eV and dE/dP is −56.9 meV per GPa.", "The least direct gap changes by −2 meV when squeezed and by +5 meV when stretched, so its dE/d ln V is 0.20 eV and its dE/dP is −11.7 meV per GPa. The two sides differ, so that slope is rough.", "A slope of under 1 eV in the volume is within the method's error, so even its sign is unsure."]}, "run_times": {"this_property": ["r²SCAN+rVV10 relaxation in a fixed cell, 7 runs (11 atoms, 297 k-points): from 8 s (1 step) to 19 s (6 steps) on 16 vCPUs (AMD EPYC), summing to 1.7 min.", "r²SCAN+rVV10 single point with band energies, 2 runs (11 atoms, 64 k-points): 11 s (bands at 76 k-points) and 11 s (bands at 71 k-points) on 4 vCPUs (AMD EPYC).", "r²SCAN+rVV10 single point with band energies (11 atoms, 60 k-points, bands at 79 k-points): 5 s on 16 vCPUs (AMD EPYC).", "Together these used 30 vCPU-minutes."]}}